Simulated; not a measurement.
{"formula": "Cs3NdPm2S6", "space_group": "C2/m", "property": "electric field gradients and quadrupole couplings", "method": {"name": "r²SCAN+rVV10", "program": "our DFT code", "known_error": "In our tests on 74 crystals, 83 quadrupole couplings of various elements lay typically 10% from the measured ones, and within 25% four times in five, though small ones can be far off."}, "notes": ["The gradients are for atoms at rest. Vzz is the tensor's principal value of largest size. A coupling is the size of eQVzz/h, for the isotope's tabulated quadrupole moment Q (Stone, IAEA, INDC(NDS)-0833, 2021). A site's number counts its element's sites in the structure's order.", "Any hyperfine field from the 4f moments of Nd and Pm is left out.", "The remaining notes are on the crystal's structure and ground state.", "Nd and Pm are calculated as trivalent, with their 4f electrons held in the core, so those moments and levels are left out. Their PAW files are pslibrary's, regenerated with an added f projector that was set by agreement with VASP.", "The gap in r²SCAN+rVV10 is usually too narrow, but the 4f levels that are left out, above all Pr's and Tb's, can really lie inside a wide gap, and make the real one narrower still."], "values": {"sites": {"Cs1": {"Vzz_1e21_V_per_m2": -15.5, "asymmetry": 0.01, "isotope": "133Cs", "quadrupole_coupling_size_MHz": 1.29, "highest_NQR_line_MHz": 0.275}, "Cs2": {"Vzz_1e21_V_per_m2": -15.5, "asymmetry": 0.0, "isotope": "133Cs", "quadrupole_coupling_size_MHz": 1.28, "highest_NQR_line_MHz": 0.275}, "Nd": {"Vzz_1e21_V_per_m2": null}, "Pm": {"Vzz_1e21_V_per_m2": null}, "S1": {"Vzz_1e21_V_per_m2": -0.08, "asymmetry": 0.67, "Vzz_axis": "at 77° to its shortest bond (to Pm)", "isotope": "33S", "quadrupole_coupling_size_MHz": 0.134, "highest_NQR_line_MHz": 0.072}, "S2": {"Vzz_1e21_V_per_m2": -0.071, "asymmetry": 0.62, "Vzz_axis": "at 76° to its shortest bond (to Pm)", "isotope": "33S", "quadrupole_coupling_size_MHz": 0.119, "highest_NQR_line_MHz": 0.063}}}, "structure": {"cell": {"a": 7.25, "b": 12.557, "c": 8.405, "beta": 106.7}, "sites": [["Cs", "2a", 0, 0, 0], ["Cs", "4g", 0, 0.3336, 0], ["Nd", "2d", 0, 0.5, 0.5], ["Pm", "4h", 0, 0.1667, 0.5], ["S", "4i", 0.2275, 0, 0.6878], ["S", "8j", 0.2303, 0.3324, 0.688]], "relaxed_in": "r²SCAN+rVV10", "starting_structure": "a calculated one from the Alexandria database"}, "ground_state": {"method": "r²SCAN+rVV10", "program": "our DFT code", "energy_above_hull_meV_per_atom": 3, "magnetic_order_without_4f_moments": "none"}, "notes_on_the_results": {"notes": ["In 10²¹ V/m², Vzz comes out as +5.11 (asymmetry 0.02) at Nd and +4.73 (asymmetry 0.00) at Pm. That isn't given as a value, since the 4f electrons are frozen as a round shell, which leaves out their own gradient.", "By Löwdin's projections, S1's p orbital along the axis of Vzz holds 1.59 electrons, and the two across it 1.60 each on average; S2's p orbital along the axis of Vzz holds 1.59 electrons, and the two across it 1.60 each on average. These counts move charge from anions to cations, so they compare only between sites with like neighbours, and to about 0.03 electron. In our tests an imbalance of under 0.2 electron followed the gradient poorly."]}, "run_times": {"this_property": ["Our DFT code, r²SCAN+rVV10 single point with electric field gradients (12 atoms, 100 k-points): 13 s on 16 vCPUs (Intel Xeon).", "Our DFT code, r²SCAN+rVV10 single point (12 atoms, 100 k-points): 20 s on 16 vCPUs (Intel Xeon).", "Together these used 8.8 vCPU-minutes."]}}